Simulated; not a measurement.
{"formula": "Sc2MnSi", "space_group": "Amm2", "property": "optical response and colour of a metal", "method": {"name": "r²SCAN", "program": "dft", "known_error": "In our tests on 21 metals, its reflectance near 633 nm missed the measured one by 4 percentage points in the median, but by 19 to 28 in copper, TiN and AuAl₂, and in an earlier test by 38 in VN."}, "notes": ["The spectrum is that of independent particles, without local fields or spin–orbit coupling. The free electrons' damping isn't calculated, but taken as 0.1 eV. The transitions between bands are smeared by 0.1 eV, and their lifetimes, which would smooth peaks and dips, are left out.", "A reflectance is a flat surface's at normal incidence, and the colour is that of its mirror reflection in daylight. They and ε are means over polarisations. The film is free-standing and has that mean ε, and the sunlight is AM1.5G. The sphere is far smaller than the wavelength, and a value for a range is a mean over photon energy.", "These are the figures of the magnetic order that is given, and can change much with that order. The plasma energy and colour can be far off if the moments are false.", "The lowest plasmon is taken as the first energy at which ε₁ rises through zero with an ε₂ under 2, or under 5 if that zero is sharp. The strongest peak of energy loss can lie far higher. Over 8 eV ε₁ often grazes zero, so the plasmon can be many eV wide, and another zero could have counted. Its energy hasn't been tested against measurement.", "The remaining notes are on the crystal's structure and ground state.", "r²SCAN can give a metal moments that are too large, or that the real one lacks, and can choose the wrong order."], "caution": "The crystal's structure or ground state is in some doubt; see the notes after the results.", "structure": {"cell": {"a": 4.128, "b": 3.477, "c": 10.485}, "sites": [["Sc", "2a", 0, 0, 0], ["Sc", "2b", 0.5, 0, 0.2982], ["Mn", "2a", 0, 0, 0.7159], ["Si", "2b", 0.5, 0, 0.5795]], "relaxed_in": "r²SCAN", "starting_structure": "a guess, made by putting other elements into a known structure and scaling its cell"}, "values": {"unscreened_plasma_energy_of_free_electrons_eV": 3.2, "least_unscreened_plasma_energy_over_polarisations_eV": 1.56, "polarisation_of_plasmon_and_onset": "along b", "lowest_plasmon_eV": 14.97, "interband_onset_eV": null, "reflectance_percent": {"450 nm": 47, "550 nm": 55, "633 nm": 55, "650 nm": 55}, "permittivity_at_633_nm": {"ε1": 0.37, "ε2": 21}, "interband_ε2": {"0.5 eV": 23, "0.75 eV": 24, "1 eV": 26, "1.25 eV": 22, "1.5 eV": 22, "2 eV": 20, "3 eV": 11, "5 eV": 6.6}, "colour_CIELAB": {"L*": 78, "a*": -2, "b*": 7, "C*": 7}, "sunlight_absorbed_by_an_opaque_piece_percent": 46, "daylight_through_a_10_nm_film_percent": 25, "width_of_hyperbolic_range_eV": 0.08, "absorption_of_a_small_sphere_in_water_um2_per_um3": {"400 to 700 nm": 18, "700 to 1350 nm": 5.1}, "mean_interband_ε2_from_800_to_2500_nm": 24}, "ground_state": {"method": "r²SCAN", "program": "dft", "energy_above_hull_meV_per_atom": 96, "magnetic_order": "ferromagnetic"}, "notes_on_the_results": {"notes": ["The free electrons' plasma energy is 3.20 eV (2.2 along a, 4.9 along b and 1.6 along c). The plasmon is given for light polarised along b, where the crystal conducts best. That polarisation's ε₁ first rises through zero at 1.55 eV, but with an ε₂ of 16 that is too damped to count as a plasmon. The lowest zero that is sharp, or has little loss, is the plasmon at 14.97 eV.", "For light polarised along b, the ε₂ of the transitions between bands is already over 1 at 0.3 eV, the lowest energy that is looked at, so no onset is given. A clear window, in which it stays under 1 just above the plasmon, is looked for only where the plasmon lies under 5 eV.", "At 633 nm, by axis, ε is 0.75 + 22i along a, −4.6 + 19i along b and 5.0 + 22i along c. Depending on the polarisation, it reflects 54% along a, 58% along b and 52% along c, a contrast of 6 points.", "The absorption of a small sphere of it in water has no strong, clear peak between 0.5 and 5 eV, but rises to 67 μm² per μm³ by 5 eV. The sphere's plasmon needs ε₁ near −3.5 and a small ε₂.", "From 0.48 eV to 0.56 eV the crystal is hyperbolic: ε₁ is negative for one polarisation and positive for another, and in both larger in size than ε₂. The loss matters least at 0.53 eV, where ε is 19 + 31i along a, −50 + 43i along b and 21 + 18i along c. Its lower end is set by the positive ε₁, and just beyond it ε is 19 + 19i along c. Its upper end is set by the negative ε₁, and just beyond it ε is −42 + 42i along b.", "The remaining notes are on the crystal's structure and ground state.", "The crystal's relaxation moved far from the starting structure."]}, "run_times": {"this_property": ["r²SCAN single point with independent-particle optics (4 atoms, 3,000 k-points, 1,500-point k-mesh for the optics, 61 bands, k·p interpolation between the k-points, spin-polarised): 52 s on 16 vCPUs (AMD EPYC)."]}}